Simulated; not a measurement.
{"formula": "Sc4TiO4Se4", "space_group": "C2/m", "property": "refractive index and optical absorption", "method": {"name": "r²SCAN by independent particles, moved to HSE06's gap, without excitons, local fields, phonons or spin–orbit coupling", "program": "dft", "known_error": "In our tests on 54 crystals with direct gaps over 1.2 eV, it missed the refractive index measured below the gap by 3% on average, while Abbe numbers were about a quarter too high, and absorption near the edge was often only half the measured."}, "caution": "Some of these results are doubtful; see the notes after them.", "values": {"refractive_index_at_long_wavelengths": 3.37, "electronic_permittivity": 11.3, "refractive_index_at_589_nm": 3.01, "refractive_index_at_589_nm_by_polarisation": {"along b": 2.77, "at 17° from c": 2.95, "at 44° from a": 3.29}, "birefringence_at_long_wavelengths": 1.589, "birefringence_at_589_nm": 0.514, "abbe_number": null, "onset_of_direct_absorption_at_1_per_μm_eV": 0.79, "onset_above_band_gap_eV": 0.15, "onset_of_direct_absorption_at_10_per_μm_eV": 0.87, "direct_absorption_at_589_nm_per_μm": 3.4, "efficiency_of_an_ideal_solar_cell_0.5_μm_thick_by_direct_absorption_percent": 18.1}, "structure": {"cell": {"a": 14.874, "b": 3.518, "c": 9.244, "beta": 117.34}, "sites": [["Sc", "4i", 0.2201, 0, 0.3354], ["Sc", "4i", 0.4705, 0, 0.6617], ["Ti", "2a", 0, 0, 0], ["O", "4i", 0.0542, 0, 0.2337], ["O", "4i", 0.3157, 0, 0.5876], ["Se", "4i", 0.1167, 0, 0.6348], ["Se", "4i", 0.3694, 0, 0.9836]], "relaxed_in": "r²SCAN", "starting_structure": "a calculated one from the Open Quantum Materials Database"}, "ground_state": {"method": "r²SCAN", "program": "dft", "energy_above_hull_meV_per_atom": 47, "magnetic_order": "none"}, "notes_on_the_results": {"notes": ["Every transition is moved up by 0.47 eV, which makes the least direct gap 0.79 eV, as in HSE06. The band gap in HSE06 is 0.64 eV, and without phonons nothing is absorbed between the two.", "The transition across r²SCAN's least direct gap, at Γ, is allowed: its Kane energy 2|p|²/m is 1.10 eV, as a mean over polarisations.", "Some polarisation reaches 1 per μm at 0.79 eV, and at 2.04 eV all of them do, a spread of 1.25 eV. The first polarisation lies along b and the last at 5° from c, 90° apart.", "Up to 8 eV, the mean ε₂, smoothed, has peaks of 12 at 1.0 eV, 4.2 at 2.4 eV, 10 at 4.2 eV and 10 at 5.1 eV.", "Light of 589 nm lies above the direct gap, so the index there is the real part of a complex one, which we haven't tested and which can change fast with the wavelength. The mean index rises by 0.0490 from 656 to 486 nm, for an Abbe number of 41.2, which doesn't count, since the crystal absorbs at or near those wavelengths.", "Sunlight (AM1.5G) offers 61.2 mA/cm² above the band gap of 0.64 eV, of which a film 500 nm thick on a mirror, with no reflection at its front, absorbs 54.5 by direct transitions. With only the radiative loss of a perfect absorber with that gap, a film's efficiency would be 18.1%. That is as uncertain as the absorption near the edge.", "The shift exceeds the gap that it corrects, so the strength of the absorption near the edge is uncertain.", "Spin–orbit coupling, which is left out, narrows the least direct gap by 0.06 eV, and may move the onsets by as much.", "The onsets share the error of HSE06's gap. In our tests on 27 semiconductors to which it gave under 1 eV, HSE06 missed the measured gap by 0.2 eV on average.", "The remaining notes are on the crystal's structure and ground state.", "In r²SCAN, a gap as narrow as this crystal's is often half the real one, or less."]}, "run_times": {"this_property": ["HSE06 single point with band energies, 2 runs (13 atoms, 81 k-points): 42 s (bands at 7 k-points) and 44 s (bands at 5 k-points) on 16 vCPUs (AMD EPYC).", "HSE06 single point (13 atoms, 81 k-points): 1.7 min on 16 vCPUs (AMD EPYC).", "r²SCAN single point with independent-particle optics, 2 runs (13 atoms, 144 k-points): 33 s (1 k-point for the optics, 41 empty bands) and 14 min (69 empty bands) on 4 vCPUs (AMD EPYC).", "Together these used 1.8 vCPU-hours."]}}